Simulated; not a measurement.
{"formula": "LaPd2Zn2", "space_group": "I4/mmm", "property": "optical response and colour of a metal", "method": {"name": "r²SCAN", "program": "dft", "known_error": "In our tests on 21 metals, its reflectance near 633 nm missed the measured one by 4 percentage points in the median, but by 19 to 28 in copper, TiN and AuAl₂, and in an earlier test by 38 in VN."}, "notes": ["The spectrum is that of independent particles, without local fields or spin–orbit coupling. The free electrons' damping isn't calculated, but taken as 0.1 eV. The transitions between bands are smeared by 0.1 eV, and their lifetimes, which would smooth peaks and dips, are left out.", "A reflectance is a flat surface's at normal incidence, and the colour is that of its mirror reflection in daylight. They and ε are means over polarisations. The film is free-standing and has that mean ε, and the sunlight is AM1.5G. The sphere is far smaller than the wavelength, and a value for a range is a mean over photon energy.", "r²SCAN misplaces the f levels of La, so the transitions from or to them are unreliable.", "The lowest plasmon is taken as the first energy at which ε₁ rises through zero with an ε₂ under 2, or under 5 if that zero is sharp. The strongest peak of energy loss can lie far higher. Over 8 eV ε₁ often grazes zero, so the plasmon can be many eV wide, and another zero could have counted. Its energy hasn't been tested against measurement."], "structure": {"cell": {"a": 4.132, "c": 11.391}, "sites": [["La", "2a", 0, 0, 0], ["Pd", "4e", 0, 0, 0.3819], ["Zn", "4d", 0, 0.5, 0.25]], "relaxed_in": "r²SCAN", "starting_structure": "a calculated one from the Open Quantum Materials Database"}, "values": {"unscreened_plasma_energy_of_free_electrons_eV": 5.38, "least_unscreened_plasma_energy_over_polarisations_eV": 4.59, "polarisation_of_plasmon_and_onset": "across c", "lowest_plasmon_eV": 10.78, "interband_onset_eV": null, "reflectance_percent": {"450 nm": 50, "550 nm": 50, "633 nm": 56, "650 nm": 59}, "permittivity_at_633_nm": {"ε1": -5.4, "ε2": 10}, "interband_ε2": {"0.5 eV": 61, "0.75 eV": 53, "1 eV": 34, "1.25 eV": 23, "1.5 eV": 16, "2 eV": 9.7, "3 eV": 11, "5 eV": 5.6}, "plasmonic_quality_−ε1/ε2_at_633_nm": 0.53, "colour_CIELAB": {"L*": 76, "a*": 3, "b*": 1, "C*": 3}, "sunlight_absorbed_by_an_opaque_piece_percent": 35, "daylight_through_a_10_nm_film_percent": 36, "width_of_hyperbolic_range_eV": 0.0, "absorption_of_a_small_sphere_in_water_um2_per_um3": {"400 to 700 nm": 22, "700 to 1350 nm": 4.9}, "mean_interband_ε2_from_800_to_2500_nm": 36}, "ground_state": {"method": "r²SCAN", "program": "dft", "energy_above_hull_meV_per_atom": 33, "magnetic_order": "none"}, "notes_on_the_results": {"notes": ["The free electrons' plasma energy is 5.38 eV (5.7 across c and 4.6 along c). The plasmon is given for light polarised across c, where the crystal conducts best. That polarisation's ε₁ first rises through zero at 7.14 eV, but with an ε₂ of 2.7 that is too damped to count as a plasmon. With such a loss a zero counts only if its width is under a fifth of its energy, and this one's width is 3.79 eV. The lowest zero that is sharp, or has little loss, is the plasmon at 10.78 eV. By axis, the lowest plasmons are: none under 8 eV (a zero at 7.14 eV is too damped) across c and 6.83 eV along c.", "Up to 8 eV, the mean ε₂ of the transitions between bands has a local peak of 12 at 2.6 eV. For light polarised across c, the ε₂ of the transitions between bands is already over 1 at 0.3 eV, the lowest energy that is looked at, so no onset is given. A clear window, in which it stays under 1 just above the plasmon, is looked for only where the plasmon lies under 5 eV.", "At 633 nm, by axis, ε is −3.9 + 10i across c and −8.3 + 9.5i along c. Depending on the polarisation, it reflects 52% across c and 65% along c, a contrast of 13 points.", "The absorption of a small sphere of it in water has no strong, clear peak between 0.5 and 5 eV, but rises to 88 μm² per μm³ by 5 eV. The sphere's plasmon needs ε₁ near −3.5 and a small ε₂.", "From 6.84 eV to 7.14 eV, ε₁ is negative for one polarisation and positive for another, and that is the widest of several such stretches. But to count as hyperbolic it has to be larger in size than ε₂ in both, and no such range is 0.05 eV wide. Within that stretch it comes nearest at 6.96 eV, where ε is −0.41 + 2.4i across c and 0.39 + 2.4i along c."]}, "run_times": {"this_property": ["r²SCAN single point with independent-particle optics (5 atoms, 800 k-points, 400-point k-mesh for the optics, 90 bands, k·p interpolation between the k-points): 52 s on 4 vCPUs (AMD EPYC)."]}}